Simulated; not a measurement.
{"film": "amorphous InGaZnO₄", "defect": "one added H", "method": "Plane-wave PAW DFT in VASP 6.6.1, with the potentials In_d, Ga_d_GW, Zn, O and H, at 450 eV, in a periodic amorphous cell of about 72 metal atoms, made self-consistent at the one k-point (¼, ¼, ¼). Each run begins with a rough one in PBEsol, which in a charged cell gives a BRMIX warning, as it starts from neutral atoms. Every run is a single point at a structure that r²SCAN relaxed in our DFT code, in a cell that a learned potential had quenched. A defect's structure is a minimum from a search about one site. It needn't be the lowest there, nor its charge the stable one. The cell has one defect for about 100 O, and a uniform background cancels any charge. Its O are matched to the perfect film's by the least movement, which also names any vacant site, and a distance from the defect is from the nearest of that site and its H. The O K edge is the absorption of X-rays by one O's 1s electron, in the dipole approximation, as the mean of three polarisations. The cell is made self-consistent, without spin, with a whole 1s electron or half of one taken from that O and from the cell, in the meta-GGA r²SCAN or LAK. With that density held, the empty levels are found at four special k-points. A line's energy is its level, plus the cost in total energy of the whole hole in the same functional, plus one constant for each method, which puts crystalline ZnO's highest peak at 537.6 eV, the median of seven published spectra, which span 1.1 eV. Lines are Gaussians, 1 eV wide at half height, and there are no vibrations or excitations of a second electron. Everything is for 528 to 548 eV. The edge is where the cross-section first reaches 0.25 Mb, the mean energy is weighted by it, and a peak is a maximum that stands out by 3% of the highest. An initial-state shift is the depth of r²SCAN's 1s level with no hole, less the mean in the perfect cell. For that, the levels of the half of the atoms that lie furthest from the defect are aligned with the perfect cell's. The O is the hydroxyl's, or at a vacancy the one within 4 Å whose level the vacancy changes most, up or down. It's compared with the O at the same site of the perfect film. A film's spectrum would be the mean over all its O. The initial-state shifts aren't corrected for the charged defect's periodic images or background. In, Ga and Zn count as bonded to O within 2.65, 2.35 and 2.5 Å, and to H within 2.45, 2.2 and 2.25, and H to O within 1.3.", "film's_making": "The film is modelled by 8 cubic, periodic and stoichiometric cells of 168 atoms, with no surface and no hydrogen of their own. A learned potential cooled each from a melt, at 10 K/ps from 1,900 to 700 K, at no pressure. r²SCAN relaxed the cells to zero pressure, though a cube keeps a shear stress of about 1 GPa, and aged them: it put a vacancy (neutral, and +2) or a proton at each O, or a hydride beside each metal atom, relaxed, undid that and relaxed again, and kept any form that was over 0.04 eV lower with no O–O or metal–metal bond. A wider search can still find lower ones. A sputtered or ALD film isn't made so, and its structure may differ.", "known_errors": "At three sites in r²SCAN with a whole hole, a 3×3×3 mesh in place of the four k-points changed the cross-section by 1% on average, and moved the edge and peaks by at most 0.1 eV, though a faint peak can come or go. No larger cell was tried, and no second code has repeated a spectrum.", "lab_check": "Six measured peaks of crystalline β-Ga₂O₃, In₂O₃ and Mg(OH)₂ were compared with our nearest ones. On the scale that we had fixed beforehand, from the highest peaks of ZnO and MgO, r²SCAN's with a whole hole were 1.0 eV off on average, or 30% of the peaks' spacing, which misses our bar of 15%. That matched different peaks of MgO, so after seeing the spectra we set the scale here on ZnO alone. On it the miss is 0.5 eV (15%) with a whole hole in either functional, which is no fresh test. Half a hole does as well on the oxides, but gives no separate first peak in the hydroxide. The heights weren't checked, and we found no measured spectrum of a film like these or of a defect.", "series": "O K edges: added H atoms in amorphous InGaZnO₄", "cell": {"name": "cell 5, site 159", "atoms_with_no_defect": "In24 Ga24 Zn24 O96", "side_Å": 12.84, "film's_density_g/cm³": 5.84}, "charge": "+1", "hydrogen_is": "a hydroxyl", "atoms_within_4_Å_of_the_defect_or_described_below,_by_their_numbers_in_this_cell,_xyz_in_Å": "H 168: 0.00 0.00 0.00; O 78: -0.79 0.01 -0.62; O 101: 1.61 0.04 0.69; Ga 35: -2.25 -1.00 -0.05; Zn 64: 0.01 -0.70 -2.41; Zn 68: 1.93 1.58 -0.48; Zn 57: -1.64 1.92 -0.65; O 160: 1.79 0.07 -1.98; O 81: 0.33 2.67 -0.78; Ga 38: 1.72 -0.06 2.50; In 0: 2.66 -1.40 -0.69; O 157: -1.60 -2.65 0.51; O 128: -2.76 -0.26 1.53; O 116: 1.37 -2.98 0.01; O 113: -0.46 -2.60 -2.22; Ga 40: -0.31 -3.45 -0.59; O 73: -1.90 2.81 0.98; O 159: 0.24 -0.69 3.45; Zn 48: -1.67 -0.57 3.14; In 15: 0.05 3.43 1.26; O 100: 0.51 2.28 2.93; O 149: -3.34 -1.36 -1.47; O 82: -1.14 -0.06 -3.81; O 115: -3.26 1.58 -1.68", "O": "atom 78", "is": "a hydroxyl's O", "neighbours_(and_how_many_O_each_metal_has)": "Ga at 1.87 Å (4 O), Zn at 2.09 Å (4 O), Zn at 2.09 Å (4 O); H at 1.000 Å", "from_the_defect_Å": 1.0, "in_the_perfect_film": "Ga at 1.79 Å (4 O), Zn at 1.91 Å (4 O), Zn at 1.93 Å (4 O)", "moved_from_there_Å": 0.15, "initial-state_shift_in_r²SCAN_eV": 1.45, "of_which_the_change_from_the_perfect_film_eV": 1.95, "absorption_in_the_perfect_film": {"cross-section_in_Mb_at_every_0.5_eV_from_528_eV": {"r²SCAN, whole hole": "0.00 0.00 0.00 0.00 0.00 0.02 0.05 0.12 0.24 0.41 0.56 0.62 0.59 0.66 0.80 0.97 1.01 0.93 0.97 1.06 1.01 0.88 0.75 0.58 0.50 0.48 0.47 0.48 0.47 0.43 0.41 0.36 0.29 0.27 0.27 0.28 0.28 0.28 0.31 0.35 0.35", "r²SCAN, half a hole": "0.00 0.00 0.00 0.00 0.01 0.04 0.08 0.16 0.26 0.35 0.44 0.49 0.53 0.60 0.73 0.89 0.92 0.96 1.12 1.25 1.22 1.14 1.00 0.84 0.75 0.69 0.68 0.66 0.60 0.58 0.53 0.42 0.36 0.35 0.34 0.32 0.31 0.34 0.37 0.37 0.39", "LAK, whole hole": "0.00 0.00 0.00 0.00 0.00 0.02 0.06 0.13 0.25 0.42 0.56 0.59 0.56 0.66 0.83 0.98 0.97 0.89 0.94 1.04 0.99 0.85 0.71 0.54 0.47 0.46 0.46 0.46 0.45 0.41 0.39 0.35 0.29 0.27 0.27 0.28 0.27 0.27 0.30 0.33 0.34"}, "peaks_in_eV_(and_Mb)": {"r²SCAN, whole hole": "535.8 (1.02), 537.6 (1.06)", "r²SCAN, half a hole": "537.6 (1.26)", "LAK, whole hole": "533.4 (0.59), 535.7 (1.00), 537.6 (1.04)"}, "edge_eV": {"r²SCAN, whole hole": 532.05, "r²SCAN, half a hole": 531.94, "LAK, whole hole": 531.99}, "mean_energy_eV": {"r²SCAN, whole hole": 538.57, "r²SCAN, half a hole": 538.97, "LAK, whole hole": 538.52}}, "absorption_with_the_defect": {"cross-section_in_Mb_at_every_0.5_eV_from_528_eV": {"r²SCAN, whole hole": "0.00 0.00 0.00 0.00 0.00 0.00 0.00 0.00 0.00 0.00 0.01 0.05 0.13 0.31 0.51 0.64 0.68 0.82 1.06 1.34 1.58 1.56 1.65 1.77 1.35 0.83 0.61 0.51 0.45 0.44 0.42 0.40 0.39 0.37 0.33 0.32 0.29 0.27 0.27 0.27 0.26", "r²SCAN, half a hole": "0.00 0.00 0.00 0.00 0.00 0.00 0.00 0.00 0.00 0.01 0.03 0.07 0.16 0.27 0.37 0.47 0.49 0.54 0.66 0.91 1.11 1.18 1.34 1.68 1.93 1.73 1.33 1.03 0.86 0.75 0.67 0.63 0.57 0.51 0.47 0.41 0.37 0.37 0.35 0.32 0.30", "LAK, whole hole": "0.00 0.00 0.00 0.00 0.00 0.00 0.00 0.00 0.00 0.00 0.01 0.05 0.13 0.30 0.51 0.64 0.69 0.82 1.05 1.33 1.54 1.51 1.59 1.71 1.35 0.83 0.61 0.50 0.44 0.43 0.41 0.39 0.38 0.37 0.33 0.31 0.29 0.27 0.27 0.26 0.25"}, "peaks_in_eV_(and_Mb)": {"r²SCAN, whole hole": "539.4 (1.78)", "r²SCAN, half a hole": "540.0 (1.94)", "LAK, whole hole": "539.4 (1.71)"}, "edge_eV": {"r²SCAN, whole hole": 534.36, "r²SCAN, half a hole": 534.43, "LAK, whole hole": 534.38}, "mean_energy_eV": {"r²SCAN, whole hole": 539.65, "r²SCAN, half a hole": 540.46, "LAK, whole hole": 539.65}}, "change_from_the_perfect_film_eV": {"edge": {"r²SCAN, whole hole": 2.31, "r²SCAN, half a hole": 2.49, "LAK, whole hole": 2.4}, "mean energy": {"r²SCAN, whole hole": 1.08, "r²SCAN, half a hole": 1.49, "LAK, whole hole": 1.13}}, "run_times": ["r²SCAN ground state, with core levels and field gradients, in VASP, 2 runs (168 to 169 atoms): 499 to 502 s each on 16 vCPUs (AMD EPYC, Intel Xeon).", "r²SCAN single point with a core hole, and its absorption at that density, in VASP, 2 runs (168 to 169 atoms): 1,354 to 2,729 s each on 16 vCPUs (AMD EPYC).", "r²SCAN single point with half a core hole, and its absorption at that density, in VASP, 2 runs (168 to 169 atoms): 1,975 to 2,212 s each on 16 vCPUs (AMD EPYC).", "LAK single point with a core hole, and its absorption at that density, in VASP, 2 runs (168 to 169 atoms): 1,783 to 2,235 s each on 16 vCPUs (AMD EPYC, Intel Xeon).", "LAK ground state, with core levels and field gradients, in VASP, 2 runs (168 to 169 atoms): 606 to 971 s each on 16 vCPUs (AMD EPYC, Intel Xeon)."]}